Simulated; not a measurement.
{"formula": "Mg3WO6", "space_group": "R-3", "property": "point defect", "of": {"defect": "Nb on W's site", "site": ["W", "3a", 0, 0, 0]}, "method": {"name": "DD-RSH-CAM supercell at one k-point, with the atoms held where r²SCAN left them after a search in PBEsol, and corrected for its size", "program": "VASP 6.6.1, with our DFT code for the band gap and the permittivities, and pydefect 0.10.1 for the correction", "known_error": "Four deep acceptors' levels were 0.4 to 1.2 eV deeper than measured."}, "notes": ["Where Nb has a partly filled d or f shell, its levels are less sure, since its structures and spins come from semilocal functionals, and a hybrid too can misplace such a shell.", "This Nb has no valence electron left to give once the defect's charge is −1, so at +1 the further holes are on the host's atoms. Only the nearest neighbours are listed, so longer bonds may be left out.", "The remaining notes are on the crystal's structure and ground state.", "In a wide-gap oxide of Ti, V, Nb, Ta, Mo or W, the gap in r²SCAN is typically 0 to 15% below the measured edge of absorption, by our tests.", "With spin–orbit coupling a gap in r²SCAN is usually too narrow, so it needn't be nearer the real one than the gap without."], "caution": "Some of these results are doubtful; see the notes after them.", "structure": {"cell": {"a": 8.619, "c": 10.155}, "sites": [["Mg", "18f", 0.0423, 0.2698, 0.2075], ["W", "3a", 0, 0, 0], ["W", "3b", 0, 0, 0.5], ["O", "18f", 0.0211, 0.1862, 0.8859], ["O", "18f", 0.0248, 0.1979, 0.3974]], "relaxed_in": "r²SCAN", "starting_structure": "a calculated one from the Alexandria database"}, "values": {"host_band_gap_eV": 6.33, "stable_charges": [1, 0, -1], "transition_levels": [{"charges": "+1/0", "above_valence_band_eV": 1.82, "below_conduction_band_eV": 4.52}, {"charges": "0/-1", "above_valence_band_eV": 2.05, "below_conduction_band_eV": 4.28}]}, "ground_state": {"method": "r²SCAN", "program": "our DFT code", "energy_above_hull_meV_per_atom": 33, "magnetic_order": "none"}, "notes_on_the_results": {"notes": ["Charges from +1 to −1 were calculated, in a supercell of 80 atoms whose images lie 10.2 Å apart. There, at one mean-value k-point, away from Γ, VASP relaxed ten defect structures with PBEsol, and then, with r²SCAN, the best at each charge that the defect held. A relaxation stops, often at its first step in the second functional, once it is predicted to gain under 4 meV more in the first or 8 meV in the second, and that gain is counted. One that runs out of steps may have up to 50 meV left. The size correction (after Kumagai and Oba) uses a static permittivity of 15 to 22 by axis. Of two sites it is on the one that is lowest at a charge of −1, by 0.09 eV in PBEsol. Its other charges were started only there, and on another site its levels may differ.", "VASP then ran DD-RSH-CAM on four of the defect's structures and on the perfect cell, with the atoms held. Those are the states that were stable in r²SCAN or might become so, with any other spin that lay lowest in PBEsol but that neither of the two could hold, and the hybrid hasn't tested any other charge. The valence-band top is the perfect cell's highest level, moved by r²SCAN's step from its k-point to the true top, and the gap of 6.3 eV is DD-RSH-CAM's by our DFT code. These values leave out spin–orbit coupling, which narrows the ground state's gap by 0.10 eV. DD-RSH-CAM's share of exact exchange falls from 100% at short range to 26% at long range, which is the inverse of the crystal's electronic permittivity, and is half way between at 0.3 Å. Where a band edge is made of d levels whose shell isn't full, DD-RSH-CAM's gap can be far too wide: by 1 to 3 eV in the monoxides from MnO to NiO (Liu et al., 2020, J. Phys.: Condens. Matter 32, 015502). In our tests it is 0.7 eV too wide in TiO₂, whose shell is empty, and in LiCoO₂, whose cobalt has no moment, it is 6.5 eV where HSE06 gives 4.2.", "As the Fermi level rises through the gap, the defect's charge goes from +1 to 0, then −1. (+1/0) lies 1.82 eV above the valence-band top and 4.52 eV below the conduction-band bottom. (0/−1) lies 2.05 eV above the valence-band top and 4.28 eV below the conduction-band bottom.", "Counting from the valence-band top, the study from r²SCAN's energies, in HSE06's gap of 4.8 eV, has (+1/0) unsettled at 0.36 eV; (0/−1) at 1.28 eV. That puts (0/−1) 3.53 eV below HSE06's conduction-band bottom. That study's energy at a charge of 0 isn't plain r²SCAN's, whose self-interaction tends to spread a carrier. The trapped hole's energy is taken from its orbital, as calculated in the same structure without that carrier.", "At a charge of −1, it has 6 O at 1.99 Å, where W had 6 O at 1.91 Å. At a charge of 0, with one unpaired electron and 79% of the atoms' spin on one O, it has 6 O at 1.90 to 2.18 Å, where W had 6 O at 1.91 Å. At a charge of +1, it has 6 O at 1.87 to 2.15 Å, where W had 6 O at 1.91 Å, and lies 0.3 Å off the site, and 2 O atoms have moved 0.6 to 0.7 Å off their sites, and two O have formed a bond of 1.55 Å.", "At a charge of +1, DD-RSH-CAM leaves a force of 1.0 eV/Å, net of any in the perfect cell, on an atom, so that state might gain up to some tenths of an eV by relaxing. With self-interaction taken out, the study in r²SCAN traps a hole 1.28 eV from the valence-band top, at a charge of 0. Methods can differ by half an eV or more on such a carrier, even on one structure.", "The charge 0 is stable by only 0.11 eV, which is within this method's error, so it may not be stable at all. In the study in r²SCAN, the last hole at a charge of +1 is bound hardly more deeply, if at all, than one that traps itself in the perfect crystal, which gains 1.02 eV with its self-interaction avoided. So it may belong or pass to the host, and that charge may not be stable."]}, "run_times": {"this_property": ["Our DFT code, r²SCAN DFPT permittivity and Born charges with their ground state (20 atoms, 54 k-points, further k-points of its own for the field's response): 14 s on 16 vCPUs (AMD EPYC).", "Our DFT code, RPA@r²SCAN dielectric matrix at one q-point with its ground state (20 atoms, 4 k-points, 908 empty bands, 150 eV screening cutoff): 18 s on 16 vCPUs (AMD EPYC).", "Our DFT code, DD-RSH-CAM single point (20 atoms, 3×3×3 k-mesh): 27 s on 16 vCPUs (AMD EPYC).", "Our DFT code, DD-RSH-CAM's screened stand-in single point with band energies (20 atoms, 3×3×3 k-mesh, bands at 5 k-points): 68 s on 16 vCPUs (AMD EPYC).", "Our DFT code, r²SCAN single point (20 atoms, 54 k-points): 12 s on 4 vCPUs (AMD EPYC).", "Our DFT code, HSE06 single point with band energies (20 atoms, 3×3×3 k-mesh, bands at 5 k-points): 60 s on 16 vCPUs (AMD EPYC).", "Our DFT code, r²SCAN single point with band energies (20 atoms, 108 k-points, bands at 4 k-points): 12 s on 4 vCPUs (AMD EPYC).", "Our DFT code, r²SCAN DFPT Γ-point phonons, permittivity and Born charges with their ground state (20 atoms, 54 k-points, further k-points of its own for the field's response): 34 s on 16 vCPUs (AMD EPYC).", "pydefect, finite-size charge corrections, 17 runs: 2 to 3 s each on 4 vCPUs (Intel Xeon), summing to 39 s.", "Its runs, timed or not, include those on the perfect crystal, and the semilocal search for the defect's structures."]}}